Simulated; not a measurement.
{"material": "amorphous Zn₅₈Sn₂₅In₁₀Ge₇ oxide", "family": "amorphous oxide semiconductors", "design": {"base": "Zn", "second": "Sn", "second_percent": 25, "third": "Ge", "third_percent": 7, "fourth": "In", "fourth_percent": 10}, "nominal_atomic_percent": {"Ge": 2.95, "In": 4.22, "O": 57.81, "Sn": 10.55, "Zn": 24.47}, "method": "One cell of this glass, which learned potentials quenched from the melt and DFT then relaxed. One cell's values scatter about the glass's. Springs kept the hot anions from pairing. So fast a quench leaves more disorder than a real glass has, and the composition may really crystallise or unmix. VASP then calculated the cells in r²SCAN+rVV10 at one k-point, without spin. A cell counts as relaxed if no force is over 0.15 eV/Å. A learned potential proposes how the ions follow a strain or a field, and directions in which it slides are pinned. That can leave one cell's modulus a fifth too high. The moduli are Voigt's averages, an upper bound. Neighbours are counted within 1.32 times the cation's usual distance to its three nearest anions, and their means are over the cations. The mean bond length averages each kind of bond's median. The formation energy is from the elements' crystals and molecules, whose runs had their own cutoff and k-meshes, with no correction. The electrons' responses are plain r²SCAN's. ε∞ is from our DFT code, by perturbation theory on a 3×3×3 mesh, with the cells as VASP had relaxed them. The ions' part of κ is VASP's, with Born charges from a finite field at one k-point. The spectrum is VASP's, of independent electrons on a 3×3×3 mesh, with the empty bands raised by HSE06's shift. Tauc's line is fitted where α is 30,000 to 200,000 per cm, and no gap is given where it ends well below the cells' lowest transitions. The index is at 633 nm, from our DFT code's ε∞, with that spectrum's dispersion.", "check_against_measurements": {"summary": "Against measurements on dense films and bulk glasses of oxides and oxynitrides, this method's mean error, and its root-mean-square error in a change, were: density 1% low and 5% (45 cases); Young's modulus 18% low and 21% (29 cases); index 1% high and 3% (34 cases); dielectric constant κ 3% low and 37% (76 cases); Tauc gap 13% low and 23% (31 cases, and 1 with no value). Over amorphous materials of all sorts, they were 1% high and 2% for 50 bond lengths, and 1% high and 13% for 53 coordination numbers. No formation energy or thermal conductivity was compared. Those cases had ε∞ from VASP's finite field at one k-point, so the index and κ with our DFT code's ε∞ haven't been compared with measurements.", "properties": {"density": {"bar": "met", "least_change_taken_as_resolved": "12%"}, "Young's modulus": {"bar": "missed, with an error in a change of 21% (23% among films), against a bar of 11% and 64% for predicting no change", "least_change_taken_as_resolved": "26%"}, "refractive index": {"bar": "missed, with an error in a change of 4.1% among films, against a bar of 3.5% and 19% for predicting no change", "least_change_taken_as_resolved": "7%"}, "dielectric constant κ": {"bar": "missed, with an error in a change of 37% (45% among films), against a bar of 15% and 90% for predicting no change", "least_change_taken_as_resolved": "57%"}, "mean bond length": {"bar": "missed, with an error in a change of 2.7% among films, against a bar of 2% and 22% for predicting no change", "least_change_taken_as_resolved": "4%"}, "mean coordination number": {"bar": "missed, with an error in a change of 13% (15% among films), against a bar of 10% and 69% for predicting no change", "least_change_taken_as_resolved": "17%"}}}, "atoms_in_the_cell": {"Ge": 3, "In": 4, "O": 56, "Sn": 10, "Zn": 24}, "density_g_per_cm3": 6.077, "youngs_modulus_gpa": 113.184, "mean_coordination": 4.927, "mean_bond_length_angstrom": 2.035, "formation_energy_ev_per_atom": -1.677, "static_dielectric_constant": 13.626, "refractive_index": 2.119, "bulk_modulus_gpa": 118.533, "shear_modulus_gpa": 42.206, "electronic_dielectric_constant": 4.238, "hse06_gap_between_levels_at_gamma_ev": 2.173, "failures": [], "structure_from_the_learned_potential": {"cubic_cell_side_angstrom": 10.608, "positions_angstrom": {"Ge": [[5.32, 1.305, 9.314], [8.76, 8.116, 1.322], [7.06, 2.149, 5.586]], "In": [[5.478, 7.879, 0.437], [5.524, 7.39, 7.101], [4.232, 3.387, 6.821], [8.918, 1.618, 8.328]], "O": [[8.282, 5.228, 5.014], [5.484, 5.277, 7.243], [10.371, 7.604, 0.801], [9.525, 2.251, 10.26], [9.315, 10.105, 9.738], [10.341, 7.57, 8.372], [0.663, 1.08, 8.377], [4.552, 9.182, 6.575], [5.578, 0.95, 3.502], [5.751, 3.346, 5.144], [1.774, 9.838, 6.948], [1.722, 8.052, 2.845], [7.836, 5.295, 9.183], [5.193, 2.972, 8.732], [0.978, 10.589, 0.988], [9.995, 3.589, 8.152], [2.122, 6.776, 0.369], [3.984, 9.379, 3.753], [5.018, 1.295, 0.447], [0.129, 4.928, 3.072], [8.33, 4.129, 1.601], [2.381, 2.754, 7.589], [2.188, 2.577, 10.519], [8.087, 1.628, 4.278], [6.203, 9.344, 1.831], [0.21, 4.617, 0.018], [2.93, 5.475, 3.049], [2.994, 4.709, 5.695], [7.653, 1.17, 1.479], [9.812, 8.442, 5.246], [0.94, 0.278, 4.575], [9.285, 10.547, 7.052], [6.154, 0.921, 6.404], [1.756, 9.265, 9.474], [4.948, 5.746, 10.464], [7.478, 8.141, 7.482], [7.666, 7.959, 10.513], [6.923, 0.703, 9.021], [5.008, 7.032, 2.335], [6.853, 9.438, 4.634], [8.052, 2.874, 6.8], [10.392, 1.827, 2.386], [9.09, 9.656, 2.109], [5.22, 8.572, 9.085], [2.272, 7.527, 5.339], [3.32, 7.207, 7.913], [3.576, 1.498, 5.496], [0.304, 5.516, 5.955], [5.366, 6.884, 4.933], [3.213, 1.43, 2.467], [1.82, 5.269, 8.599], [0.476, 2.746, 5.409], [3.613, 9.262, 0.797], [8.105, 7.105, 2.607], [3.795, 0.536, 8.771], [5.102, 3.502, 2.148]], "Sn": [[3.409, 9.247, 8.207], [5.036, 10.442, 5.155], [1.662, 8.683, 0.911], [1.086, 3.394, 9.076], [4.587, 10.519, 2.015], [2.035, 6.118, 6.745], [3.557, 7.317, 3.801], [1.663, 1.277, 6.351], [9.479, 0.654, 0.869], [0.058, 9.605, 8.234]], "Zn": [[8.243, 9.317, 5.974], [9.476, 6.682, 5.342], [7.341, 9.433, 9.076], [3.722, 2.696, 0.983], [9.644, 3.999, 6.308], [6.371, 5.222, 5.406], [3.311, 6.107, 9.59], [9.973, 1.564, 4.322], [6.492, 7.891, 3.458], [8.882, 4.167, 10.218], [0.436, 6.415, 9.835], [7.454, 0.012, 3.047], [2.014, 0.734, 9.921], [6.044, 4.761, 9.075], [8.495, 6.961, 8.686], [8.706, 5.296, 3.073], [1.455, 0.843, 2.753], [0.974, 8.916, 4.713], [1.299, 6.088, 2.081], [1.393, 4.397, 4.505], [10.348, 3.592, 1.666], [4.496, 5.264, 1.791], [4.39, 2.518, 3.785], [6.916, 2.843, 1.797]]}}, "structure_relaxed_by_dft": {"cubic_cell_side_angstrom": 10.576, "positions_angstrom": {"Ge": [[5.32, 1.304, 9.281], [8.734, 8.081, 1.316], [7.02, 2.152, 5.571]], "In": [[5.464, 7.845, 0.433], [5.514, 7.378, 7.081], [4.208, 3.407, 6.808], [8.891, 1.626, 8.296]], "O": [[8.242, 5.199, 4.998], [5.46, 5.272, 7.23], [10.348, 7.566, 0.792], [9.522, 2.233, 10.229], [9.299, 10.031, 9.722], [10.357, 7.533, 8.305], [0.666, 1.082, 8.37], [4.527, 9.155, 6.55], [5.565, 0.957, 3.489], [5.712, 3.346, 5.131], [1.776, 9.817, 6.932], [1.711, 8.025, 2.839], [7.836, 5.275, 9.126], [5.187, 2.974, 8.709], [0.977, 10.55, 0.989], [9.961, 3.584, 8.127], [2.136, 6.746, 0.374], [3.96, 9.358, 3.731], [5.019, 1.299, 0.449], [0.105, 4.91, 3.072], [8.277, 4.107, 1.577], [2.381, 2.744, 7.572], [2.182, 2.568, 10.504], [8.054, 1.632, 4.263], [6.196, 9.315, 1.814], [0.215, 4.601, 0.032], [2.906, 5.437, 3.05], [2.976, 4.724, 5.695], [7.64, 1.139, 1.457], [9.773, 8.435, 5.205], [0.926, 0.278, 4.568], [9.269, 10.534, 7.024], [6.122, 0.917, 6.399], [1.751, 9.219, 9.449], [4.951, 5.728, 10.435], [7.471, 8.118, 7.449], [7.644, 7.909, 10.475], [6.933, 0.708, 8.994], [4.976, 7.021, 2.331], [6.819, 9.415, 4.624], [8.002, 2.884, 6.791], [10.36, 1.813, 2.388], [9.085, 9.614, 2.122], [5.219, 8.562, 9.056], [2.258, 7.522, 5.335], [3.302, 7.189, 7.902], [3.558, 1.494, 5.472], [0.276, 5.518, 5.932], [5.339, 6.867, 4.925], [3.201, 1.432, 2.45], [1.818, 5.235, 8.58], [0.479, 2.745, 5.399], [3.603, 9.244, 0.782], [8.075, 7.072, 2.606], [3.791, 0.538, 8.743], [5.087, 3.497, 2.143]], "Sn": [[3.398, 9.219, 8.189], [5.003, 10.418, 5.137], [1.661, 8.647, 0.908], [1.077, 3.367, 9.058], [4.578, 10.493, 2.003], [1.991, 6.121, 6.741], [3.536, 7.289, 3.801], [1.661, 1.274, 6.333], [9.472, 0.635, 0.868], [0.065, 9.577, 8.205]], "Zn": [[8.217, 9.318, 5.946], [9.425, 6.674, 5.296], [7.331, 9.397, 9.057], [3.715, 2.711, 0.975], [9.594, 4.002, 6.285], [6.34, 5.211, 5.386], [3.314, 6.063, 9.556], [9.934, 1.564, 4.32], [6.471, 7.862, 3.455], [8.852, 4.15, 10.191], [0.452, 6.389, 9.798], [7.443, 0.003, 3.042], [2.029, 0.719, 9.913], [6.043, 4.749, 9.05], [8.502, 6.936, 8.629], [8.654, 5.252, 3.057], [1.455, 0.838, 2.757], [0.964, 8.889, 4.66], [1.275, 6.051, 2.065], [1.391, 4.385, 4.491], [10.316, 3.57, 1.666], [4.483, 5.251, 1.793], [4.357, 2.527, 3.775], [6.88, 2.802, 1.779]]}}, "run_times": ["r²SCAN response to a field in our DFT code, 4 runs (97 to 102 atoms): 29 to 36 s each on one H100."]}